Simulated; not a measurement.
{"formula": "TlAgNpBr6", "space_group": "P-31c", "property": "band gap", "method": {"name": "HSE06, without phonons or spin–orbit coupling", "program": "dft", "known_error": "We have no test on such magnets, and in our tests on four magnetic dioxides of actinides HSE06 missed the measured gap by 0.3 eV on average."}, "notes": ["HSE06's band edges were sought on its k-mesh, at points where the ground state's bands lie at or near their edges, and where its own levels pointed to a narrower gap. So a place that symmetry doesn't fix is usually taken from those bands, and is only rough.", "Spin–orbit coupling, which is left out, splits a partly filled f shell, and may change this gap markedly.", "Coordinates of k are in the reciprocal axes of the conventional cell.", "The remaining notes are on the crystal's structure and ground state.", "A partly filled 5f shell has several states in r²SCAN, and a calculation can end in one that is up to 0.1 eV per atom above the lowest, with another gap and another ranking of the magnetic orders.", "The ground state's moments on neptunium are the spins alone, without the orbital moments that spin–orbit coupling brings. The real moments on neptunium, and their order, may be quite different, or they may vanish.", "r²SCAN puts the filled 5f levels of neptunium too high and the empty ones too low, so the real gap may be much wider than r²SCAN's, as it was by 1.5 to 2 eV in our tests of three dioxides.", "r²SCAN+rVV10 can choose the wrong magnetic order, or give one to a crystal that really has none."], "caution": "The crystal's structure or ground state is in some doubt; see the notes after the results.", "values": {"band_gap_eV": 2.01, "gap_type": "direct", "valence_top_at": "near k = (0.33, 0.33, 0.44)", "conduction_bottom_at": "near k = (0.33, 0.33, 0.44)", "least_direct_gap_eV": 2.01, "band_gap_with_spin_orbit_eV": null}, "structure": {"cell": {"a": 7.185, "c": 14.019}, "sites": [["Tl", "2b", 0, 0, 0], ["Ag", "2c", "1/3", "2/3", 0.25], ["Np", "2d", "2/3", "1/3", 0.25], ["Br", "12i", 0.0088, 0.3692, 0.6333]], "relaxed_in": "r²SCAN+rVV10", "starting_structure": "a calculated one from the Alexandria database"}, "ground_state": {"method": "r²SCAN+rVV10", "program": "dft", "energy_above_hull_meV_per_atom": 31, "band_gap_eV": 1.06, "band_gap_with_spin_orbit_eV": 1.01, "magnetic_order": "ferromagnetic", "kind_of_order_is_decided_in_this_method": false}, "notes_on_the_results": {"notes": ["Both edges belong to the majority spin.", "HSE06 with spin–orbit coupling isn't set up here for magnets. The change that the coupling makes in r²SCAN+rVV10 would leave a gap of 1.96 eV, but what it does to this partly filled shell there needn't hold in HSE06.", "The remaining notes are on the crystal's structure and ground state.", "The magnetic order is undecided, since the lowest states are too close to rank with confidence. The spins lie 7.2 Å or more apart and hardly couple, so they would be paramagnetic at all but the lowest temperatures."]}, "run_times": {"this_property": ["HSE06 single point with band energies (18 atoms, 12 k-points, bands at 3 k-points, spin-polarised): 3.9 min on 16 vCPUs (Intel Xeon).", "HSE06 single point with band energies (18 atoms, 12 k-points, bands at 3 k-points, spin-polarised): 95 s on 32 vCPUs (AMD EPYC).", "PBEsol+U single point, 3 runs (18 atoms, 4 k-points, spin-polarised): 7 to 50 s each on 4 vCPUs (AMD EPYC), summing to 77 s.", "PBEsol+U search for the lowest filling of the orbitals (18 atoms, 4 k-points, spin-polarised, light settings): 96 s on 4 vCPUs (AMD EPYC).", "Together these used 2.1 vCPU-hours."]}}